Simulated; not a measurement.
{"formula": "BaSn2Bi", "space_group": "Cm", "property": "Mössbauer parameters", "of": {"nucleus": "119Sn"}, "method": {"name": "r²SCAN+rVV10", "program": "dft", "known_error": "In our tests its isomer shifts missed 27 measured ones by 0.12 mm/s on average, and its splittings were typically a quarter off, and too large for tin(II)."}, "notes": ["The parameters are for atoms at rest. Velocities are for the γ ray of 23.87 keV. The splitting has the sign of eQVzz, for the excited level's tabulated quadrupole moment Q of −132 mb (Stone, IAEA, INDC(NDS)-0833, 2021). A site's number counts its element's sites in the structure's order.", "The isomer shift is against CaSnO₃ or SnO₂, from the density at the nucleus by a straight line that is fitted to the measured shifts of 27 sites. How well it ranks similar crystals hasn't been tested.", "Spin–orbit coupling is left out, which can move the gradients at and beside Sn and Bi. In our tests it moved some heavy elements' by next to nothing, and Bi's in Bi₂Se₃ by over half."], "values": {"sites": {"Sn1": {"isomer_shift_mm_per_s": 2.44, "quadrupole_splitting_mm_per_s": -0.87, "Vzz_1e21_V_per_m2": 10.4, "asymmetry": 0.26, "Vzz_axis": "at 85° to its shortest bond (to Sn)"}, "Sn2": {"isomer_shift_mm_per_s": 2.48, "quadrupole_splitting_mm_per_s": -0.85, "Vzz_1e21_V_per_m2": 10.2, "asymmetry": 0.18, "Vzz_axis": "at 90° to its shortest bond (to Sn)"}, "Sn3": {"isomer_shift_mm_per_s": 2.46, "quadrupole_splitting_mm_per_s": -0.83, "Vzz_1e21_V_per_m2": 9.87, "asymmetry": 0.3, "Vzz_axis": "at 88° to its shortest bond (to Sn)"}, "Sn4": {"isomer_shift_mm_per_s": 2.7, "quadrupole_splitting_mm_per_s": -1.02, "Vzz_1e21_V_per_m2": 11.2, "asymmetry": 0.79, "Vzz_axis": "at 55° to its shortest bond (to Sn)"}, "Sn5": {"isomer_shift_mm_per_s": 2.45, "quadrupole_splitting_mm_per_s": -0.82, "Vzz_1e21_V_per_m2": 9.67, "asymmetry": 0.35, "Vzz_axis": "at 86° to its shortest bond (to Sn)"}}, "mean_isomer_shift_mm_per_s": 2.52}, "structure": {"cell": {"a": 12.665, "b": 7.304, "c": 11.951, "beta": 110.19}, "sites": [["Ba", "2a", 0, 0, 0], ["Ba", "2a", 0.1514, 0, 0.4636], ["Ba", "2a", 0.4155, 0, 0.2541], ["Ba", "2a", 0.572, 0, 0.7229], ["Sn", "2a", 0.6924, 0, 0.4942], ["Sn", "2a", 0.8811, 0, 0.2402], ["Sn", "4b", 0.1757, 0.296, 0.2406], ["Sn", "4b", 0.3182, 0.2161, 0.7429], ["Sn", "4b", 0.3933, 0.2964, 0.491], ["Bi", "2a", 0.0924, 0, 0.7355], ["Bi", "2a", 0.4906, 0, 0.988], ["Bi", "4b", 0.2472, 0.2548, 0.992]], "relaxed_in": "r²SCAN+rVV10", "starting_structure": "a calculated one from the Materials Project"}, "ground_state": {"method": "r²SCAN+rVV10", "program": "dft", "energy_above_hull_meV_per_atom": 33, "magnetic_order": "none"}, "notes_on_the_results": {"notes": ["By Löwdin's projections, Sn1's valence shell holds 1.50 s and 2.51 p electrons, of which the p orbital along the axis of Vzz holds 0.78 electrons, and the two across it 0.86 each on average; Sn2's valence shell holds 1.51 s and 2.50 p electrons, of which the p orbital along the axis of Vzz holds 0.77 electrons, and the two across it 0.86 each on average; Sn4's valence shell holds 1.61 s and 2.42 p electrons, of which the p orbital along the axis of Vzz holds 0.72 electrons, and the two across it 0.85 each on average. These counts move charge from anions to cations, so they compare only between sites with like neighbours, and to about 0.03 electron. In our tests an imbalance of under 0.2 electron followed the gradient poorly. In a few test crystals an s electron was worth about +3.6 mm/s of shift, and a p electron −0.4."]}, "run_times": {"this_property": ["r²SCAN+rVV10 single point with electric field gradients, 2 runs (16 atoms): 36 s (192 k-points) and 72 s (405 k-points) on 16 vCPUs (AMD EPYC).", "r²SCAN+rVV10 single point (16 atoms, 192 k-points): 68 s on 16 vCPUs (AMD EPYC).", "Together these used 47 vCPU-minutes."]}}